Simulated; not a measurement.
{"formula": "CuI", "space_group": "F-43m", "property": "sound speeds, the Debye temperature, and rough estimates of the thermal conductivity", "method": {"name": "Christoffel's equation for sound, starting from the crystal as relaxed in OFR2", "program": "VASP 6.6.1", "run_in": "OFR2", "by_quantity": ["Debye temperature, longitudinal speed of sound, transverse speed of sound: OFR2, from the elastic constants"], "in_general": "The elastic constants, from strained cells in the ground state's own method, give the speeds and the Debye temperature. Cahill's model gives the conductivity of a glass, and Slack's formula a rough one for the crystal, with no scattering calculated and the anharmonicity guessed from Poisson's ratio. In our test on 51 measured crystals, with r²SCAN's elastic constants, Slack's was typically off by a factor of 2.6, either way. The ground state's own program gives the stresses. Our own scripts fit the elastic constants to them, and apply the published formulas."}, "structure": {"cell": {"a": 5.947}, "sites": [["Cu", "4a", 0, 0, 0], ["I", "4c", 0.25, 0.25, 0.25]], "relaxed_in": "OFR2", "starting_structure": "a measured one from the Crystallography Open Database"}, "values": {"longitudinal_sound_speed_of_a_polycrystal_in_km/s": 3.39, "shear_sound_speed_of_a_polycrystal_in_km/s": 1.63, "Debye_mean_of_the_sound_speeds_in_km/s": 1.81, "highest_sound_speed_in_any_direction_in_km/s": 3.62, "lowest_sound_speed_in_any_direction_in_km/s": 1.24, "acoustic_impedance_of_a_polycrystal_in_MRayl": 20.4, "Debye_temperature_from_the_elastic_constants_in_K": 181, "least_lattice_thermal_conductivity_at_300_K_by_Cahill's_model_in_W/(m_K)": 0.41, "lattice_thermal_conductivity_at_300_K_by_Slack's_formula_in_W/(m_K)": 2.3}, "notes_on_the_results": {"notes": ["Sound, from the elastic constants by VASP's OFR2: in a polycrystal 3.39 km/s lengthwise and 1.63 in shear, from a bulk modulus of 48.0 GPa, a shear modulus of 16.0 GPa and a density of 6.01 g/cm³. Its acoustic impedance is 20.4 MRayl.", "The three waves' speeds in km/s are 3.16, 1.96 and 1.96 along a. Over all directions they range from 1.24 to 3.62.", "Debye temperature: 181 K, from a mean speed of 1.81 km/s, which is over the single crystal's directions and weights the slowest waves most.", "Cahill's model gives 0.41 W/(m K) at 300 K for the conductivity that its lattice would have as a glass, which is roughly the least that it could have.", "Slack's formula gives 2.3 W/(m K) at 300 K, for 2 atoms in the primitive cell and a Grüneisen parameter of 2.13, which is only guessed from Poisson's ratio, 0.35. No scattering of phonons was calculated."]}, "run_times": {"this_calculation": ["The learned potential PET-OMat, finite-difference Hessian to precondition DFT's relaxation, 2 runs (2 atoms): 12 to 14 s each on 4 vCPUs (AMD EPYC).", "VASP, OFR2 relaxation in a fixed cell for the elastic constants, 2 runs (2 atoms, 7×7×7 k-mesh, 3 steps): 98 s to 1.7 min each on 4 vCPUs (AMD EPYC).", "Together these used 15 vCPU-minutes."]}}